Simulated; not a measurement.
{"formula": "Li4MgPt2In", "space_group": "P-4m2", "property": "optical response and colour of a metal", "method": {"name": "r²SCAN", "program": "dft", "known_error": "In our tests on 21 metals, its reflectance near 633 nm missed the measured one by 4 percentage points in the median, but by 19 to 28 in copper, TiN and AuAl₂, and in an earlier test by 38 in VN."}, "notes": ["The spectrum is that of independent particles, without local fields or spin–orbit coupling. The free electrons' damping isn't calculated, but taken as 0.1 eV. The transitions between bands are smeared by 0.1 eV, and their lifetimes, which would smooth peaks and dips, are left out.", "A reflectance is a flat surface's at normal incidence, and the colour is that of its mirror reflection in daylight. They and ε are means over polarisations. The film is free-standing and has that mean ε, and the sunlight is AM1.5G. The sphere is far smaller than the wavelength, and a value for a range is a mean over photon energy.", "The lowest plasmon is taken as the first energy at which ε₁ rises through zero with an ε₂ under 2, or under 5 if that zero is sharp. The strongest peak of energy loss can lie far higher."], "structure": {"cell": {"a": 4.47, "c": 6.212}, "sites": [["Li", "1a", 0, 0, 0], ["Li", "1c", 0.5, 0.5, 0.5], ["Li", "2g", 0, 0.5, 0.2424], ["Mg", "1b", 0.5, 0.5, 0], ["Pt", "2g", 0, 0.5, 0.7526], ["In", "1d", 0, 0, 0.5]], "relaxed_in": "r²SCAN", "starting_structure": "a calculated one from the Open Quantum Materials Database"}, "values": {"unscreened_plasma_energy_of_free_electrons_eV": 5.61, "least_unscreened_plasma_energy_over_polarisations_eV": 4.96, "polarisation_of_plasmon_and_onset": "across c", "lowest_plasmon_eV": 7.12, "interband_onset_eV": null, "reflectance_percent": {"450 nm": 53, "550 nm": 76, "633 nm": 78, "650 nm": 78}, "permittivity_at_633_nm": {"ε1": -15, "ε2": 9.6}, "interband_ε2": {"0.5 eV": 114, "0.75 eV": 66, "1 eV": 35, "1.25 eV": 26, "1.5 eV": 15, "2 eV": 8.6, "3 eV": 6.4, "5 eV": 4.9}, "plasmonic_quality_−ε1/ε2_at_633_nm": 1.6, "colour_CIELAB": {"L*": 89, "a*": -3, "b*": 17, "C*": 18}, "sunlight_absorbed_by_an_opaque_piece_percent": 25, "daylight_through_a_10_nm_film_percent": 43, "width_of_hyperbolic_range_eV": 0.0, "absorption_of_a_small_sphere_in_water_um2_per_um3": {"400 to 700 nm": 30, "700 to 1350 nm": 3.1}, "mean_interband_ε2_from_800_to_2500_nm": 45}, "ground_state": {"method": "r²SCAN", "program": "dft", "energy_above_hull_meV_per_atom": 6, "magnetic_order": "none"}, "notes_on_the_results": {"notes": ["The free electrons' plasma energy is 5.61 eV (5.9 across c and 5.0 along c). The plasmon is given for light polarised across c, where the crystal conducts best. With the transitions between bands, the lowest plasmon lies at 7.12 eV, where that polarisation's ε₁ rises through zero and ε₂, with the free electrons' part, is 1.4. By axis, the lowest plasmons are: 7.12 eV across c and 7.04 eV along c.", "Up to 8 eV, the mean ε₂ of the transitions between bands has local peaks of 118 at 0.5 eV and 6.5 at 2.9 eV. For light polarised across c, the ε₂ of the transitions between bands is already over 1 at 0.3 eV, the lowest energy that is looked at, so no onset is given. A clear window, in which it stays under 1 just above the plasmon, is looked for only where the plasmon lies under 5 eV.", "At 633 nm, depending on the polarisation, it reflects 79% across c and 77% along c, a contrast of 2 points.", "The absorption of a small sphere of it in water has no strong, clear peak between 0.5 and 5 eV, but rises to 92 μm² per μm³ by 5 eV. The sphere's plasmon needs ε₁ near −3.5 and a small ε₂.", "From 7.04 eV to 7.11 eV, ε₁ is negative for one polarisation and positive for another. But to count as hyperbolic it has to be larger in size than ε₂ in both, and no such range is 0.05 eV wide. Within that stretch it comes nearest at 7.09 eV, where ε is −0.08 + 1.4i across c and 0.08 + 1.6i along c."]}, "run_times": {"this_property": ["r²SCAN single point with independent-particle optics (8 atoms, 490 k-points, 245-point k-mesh for the optics, 87 bands, k·p interpolation between the k-points): 63 s on 4 vCPUs (Intel Xeon)."]}}